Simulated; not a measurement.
{"material": "amorphous Ta₀.₆Nb₀.₄O₂.₅ on 4H-SiC", "family": "amorphous insulators on GaN and silicon carbide", "design": {"channel": "4H-SiC", "host": "Ta", "guest": "Nb", "share": 0.4, "nitrogen": 0}, "what": "one periodic stack of amorphous Ta₀.₆Nb₀.₄O₂.₅ and 4H-SiC(0001), with two interfaces", "formula": "Nb10Ta16C120H24O77Si120", "method": "Quenched from the melt with the learned potential PET-MAD, and partly relaxed in r²SCAN with the channel's inner planes held. The barriers use this stack's line-up, HSE06 edges for the channel, and dielectric-dependent PBE0 edges for the vibrating glass. The channel is two mirrored halves, whose backs are capped with hydrogen and face each other across a gap.", "check_against_measurements": {"summary": "Barriers for holes were compared with 18 photoemission values from three groups, mostly of simple oxides on GaN. A change of insulator within one group's values was 0.63 eV off, against 1.03 eV for predicting no change, but among the metal oxides alone it was hardly better than predicting no change. Barriers for electrons failed the same check (1.6 eV off, no better than no change), and oxynitrides, the interface's own dipole and the other properties are unchecked.", "properties": {"barrier for holes": {"bar": "missed, with an error in a change of 0.63 eV, where 0.5 was allowed and predicting no change gives 1.03", "least_change_taken_as_resolved": "0.65 eV"}}, "failed": {"barrier for electrons": "an error in a change of 1.63 eV, against a bar of 0.50 and 1.60 for predicting no change"}}, "known_limit": "Against 12 measured cases on GaN and SiC, ten of this method's conduction edges were within about 0.8 eV, as often high as low. MgO's was about 3 eV too low, and that of an oxide of Al and Ti 1.5 eV too high. So a change in the barrier for electrons between insulators was no better than predicting none.", "caveats": ["By our own rule, a cell is partly crystallised if its cations' strongest Bragg peak is over half a perfect crystal's. Glassy ones have 0.15 to 0.4 of it, and some lie between.", "The hybrid's gaps of these glasses can miss those of real films by about 2 eV either way. Silica's is 9.9 eV against a measured 8.9 (Afanas'ev and Stesmans, 2000), and MgO's barriers on GaN are 2.3 eV for holes and 0.1 for electrons, against a measured 1.2 and 2.8 (Supardan and colleagues, 2019)."], "quench_ps": 13.8, "partly_crystallised": false, "strongest_bragg_peak_of_the_cations": 0.411, "barriers_ev": {"electrons": 0.375, "holes": 1.919}, "r2scan_gap_at_one_k_point_ev": 2.242, "largest_force_left_ev_angstrom": 0.322, "structure_from_learned_potential": {"lattice_angstrom": [[9.228, 5.328, 0.0], [-9.228, 5.328, 0.0], [0.0, 0.0, 46.163]], "sites_fractional": [["Si", 0.0015, 0.5086, 0.594], ["Si", 0.1693, 0.8411, 0.5929], ["Si", 0.9947, 0.0032, 0.5947], ["Si", 0.1688, 0.3352, 0.5949], ["Si", 0.3284, 0.6705, 0.5949], ["Si", 0.3335, 0.1708, 0.5934], ["Si", 0.4983, 0.503, 0.5915], ["Si", 0.6658, 0.8363, 0.5921], ["Si", 0.5005, 0.0056, 0.5936], ["Si", 0.6691, 0.3337, 0.5945], ["Si", 0.8237, 0.6624, 0.5947], ["Si", 0.8319, 0.168, 0.5927], ["C", 0.1661, 0.6725, 0.5794], ["C", 0.3347, 0.0056, 0.5795], ["C", 0.1647, 0.1674, 0.5807], ["C", 0.3304, 0.5035, 0.5805], ["C", 0.4971, 0.8358, 0.5809], ["C", 0.5018, 0.3354, 0.5803], ["C", 0.665, 0.6691, 0.579], ["C", 0.8327, 0.0029, 0.579], ["C", 0.6667, 0.1688, 0.5795], ["C", 0.8319, 0.5013, 0.5805], ["C", 0.9955, 0.8338, 0.5823], ["C", 0.0017, 0.338, 0.5817], ["Si", 0.1667, 0.6677, 0.539], ["Si", 0.3337, 0.001, 0.5389], ["Si", 0.166, 0.1666, 0.5394], ["Si", 0.3322, 0.5007, 0.5394], ["Si", 0.499, 0.8336, 0.5395], ["Si", 0.5006, 0.3332, 0.5392], ["Si", 0.6667, 0.6671, 0.5387], ["Si", 0.8335, 0.0006, 0.5387], ["Si", 0.6665, 0.167, 0.5389], ["Si", 0.8329, 0.5002, 0.5394], ["Si", 0.9987, 0.8331, 0.5399], ["Si", 0.0007, 0.3344, 0.5398], ["C", 0.1667, 0.5, 0.5256], ["C", 0.3333, 0.8333, 0.5256], ["C", 0.1667, 1.0, 0.5256], ["C", 0.3333, 0.3333, 0.5256], ["C", 0.5, 0.6667, 0.5256], ["C", 0.5, 0.1667, 0.5256], ["C", 0.6667, 0.5, 0.5256], ["C", 0.8333, 0.8333, 0.5256], ["C", 0.6667, 1.0, 0.5256], ["C", 0.8333, 0.3333, 0.5256], ["C", 0.0, 0.6667, 0.5256], ["C", 0.0, 0.1667, 0.5256], ["Si", 0.1667, 0.5, 0.4846], ["Si", 0.3333, 0.8333, 0.4846], ["Si", 0.1667, 1.0, 0.4846], ["Si", 0.3333, 0.3333, 0.4846], ["Si", 0.5, 0.6667, 0.4846], ["Si", 0.5, 0.1667, 0.4846], ["Si", 0.6667, 0.5, 0.4846], ["Si", 0.8333, 0.8333, 0.4846], ["Si", 0.6667, 1.0, 0.4846], ["Si", 0.8333, 0.3333, 0.4846], ["Si", 0.0, 0.6667, 0.4846], ["Si", 0.0, 0.1667, 0.4846], ["C", 0.1667, 0.6667, 0.4709], ["C", 0.3333, 0.0, 0.4709], ["C", 0.1667, 0.1667, 0.4709], ["C", 0.3333, 0.5, 0.4709], ["C", 0.5, 0.8333, 0.4709], ["C", 0.5, 0.3333, 0.4709], ["C", 0.6667, 0.6667, 0.4709], ["C", 0.8333, 0.0, 0.4709], ["C", 0.6667, 0.1667, 0.4709], ["C", 0.8333, 0.5, 0.4709], ["C", 0.0, 0.8333, 0.4709], ["C", 0.0, 0.3333, 0.4709], ["Si", 0.1667, 0.6667, 0.43], ["Si", 0.3333, 0.0, 0.43], ["Si", 0.1667, 0.1667, 0.43], ["Si", 0.3333, 0.5, 0.43], ["Si", 0.5, 0.8333, 0.43], ["Si", 0.5, 0.3333, 0.43], ["Si", 0.6667, 0.6667, 0.43], ["Si", 0.8333, 0.0, 0.43], ["Si", 0.6667, 0.1667, 0.43], ["Si", 0.8333, 0.5, 0.43], ["Si", 0.0, 0.8333, 0.43], ["Si", 0.0, 0.3333, 0.43], ["C", 1.0, 0.5, 0.4165], ["C", 0.1667, 0.8333, 0.4165], ["C", 0.0, 0.0, 0.4165], ["C", 0.1667, 0.3333, 0.4165], ["C", 0.3333, 0.6667, 0.4165], ["C", 0.3333, 0.1667, 0.4165], ["C", 0.5, 0.5, 0.4165], ["C", 0.6667, 0.8333, 0.4165], ["C", 0.5, 1.0, 0.4165], ["C", 0.6667, 0.3333, 0.4165], ["C", 0.8333, 0.6667, 0.4165], ["C", 0.8333, 0.1667, 0.4165], ["Si", 1.0, 0.5, 0.3755], ["Si", 0.1667, 0.8333, 0.3755], ["Si", 0.0, 0.0, 0.3755], ["Si", 0.1667, 0.3333, 0.3755], ["Si", 0.3333, 0.6667, 0.3755], ["Si", 0.3333, 0.1667, 0.3755], ["Si", 0.5, 0.5, 0.3755], ["Si", 0.6667, 0.8333, 0.3755], ["Si", 0.5, 1.0, 0.3755], ["Si", 0.6667, 0.3333, 0.3755], ["Si", 0.8333, 0.6667, 0.3755], ["Si", 0.8333, 0.1667, 0.3755], ["C", 0.1667, 0.6667, 0.3618], ["C", 0.3333, 0.0, 0.3618], ["C", 0.1667, 0.1667, 0.3618], ["C", 0.3333, 0.5, 0.3618], ["C", 0.5, 0.8333, 0.3618], ["C", 0.5, 0.3333, 0.3618], ["C", 0.6667, 0.6667, 0.3618], ["C", 0.8333, 0.0, 0.3618], ["C", 0.6667, 0.1667, 0.3618], ["C", 0.8333, 0.5, 0.3618], ["C", 0.0, 0.8333, 0.3618], ["C", 0.0, 0.3333, 0.3618], ["H", 0.1667, 0.6667, 0.3386], ["H", 0.3333, 0.0, 0.3386], ["H", 0.1667, 0.1667, 0.3386], ["H", 0.3333, 0.5, 0.3386], ["H", 0.5, 0.8333, 0.3386], ["H", 0.5, 0.3333, 0.3386], ["H", 0.6667, 0.6667, 0.3386], ["H", 0.8333, 0.0, 0.3386], ["H", 0.6667, 0.1667, 0.3386], ["H", 0.8333, 0.5, 0.3386], ["H", 0.0, 0.8333, 0.3386], ["H", 0.0, 0.3333, 0.3386], ["Si", 0.9994, 0.4939, 0.9992], ["Si", 0.1646, 0.8289, 0.0012], ["Si", 0.0004, 0.9985, 0.0023], ["Si", 0.1661, 0.333, 0.0013], ["Si", 0.3343, 0.6601, 0.9977], ["Si", 0.3322, 0.1653, 0.0004], ["Si", 0.4989, 0.4992, 0.9995], ["Si", 0.6737, 0.8384, 0.9986], ["Si", 0.503, 0.006, 0.9988], ["Si", 0.6685, 0.3329, 0.9996], ["Si", 0.8327, 0.6619, 0.0008], ["Si", 0.8343, 0.1692, 0.0015], ["C", 0.1676, 0.6633, 0.0124], ["C", 0.3327, 0.9984, 0.0135], ["C", 0.1676, 0.1662, 0.0141], ["C", 0.3344, 0.4978, 0.0142], ["C", 0.5017, 0.8345, 0.0107], ["C", 0.5004, 0.3324, 0.0129], ["C", 0.6664, 0.667, 0.0127], ["C", 0.8351, 0.0014, 0.0143], ["C", 0.6668, 0.1676, 0.0143], ["C", 0.8342, 0.497, 0.0137], ["C", 0.9985, 0.8298, 0.0146], ["C", 0.0015, 0.3327, 0.015], ["Si", 0.167, 0.6656, 0.0539], ["Si", 0.3336, 0.9998, 0.0545], ["Si", 0.1671, 0.167, 0.0549], ["Si", 0.3337, 0.4999, 0.0546], ["Si", 0.5003, 0.8335, 0.0532], ["Si", 0.5, 0.3332, 0.0542], ["Si", 0.6662, 0.6669, 0.0541], ["Si", 0.8332, 0.0001, 0.0548], ["Si", 0.6665, 0.167, 0.0547], ["Si", 0.8335, 0.4991, 0.0545], ["Si", 0.9995, 0.8323, 0.055], ["Si", 0.0004, 0.3336, 0.055], ["C", 0.1667, 0.5, 0.0681], ["C", 0.3333, 0.8333, 0.0681], ["C", 0.1667, 1.0, 0.0681], ["C", 0.3333, 0.3333, 0.0681], ["C", 0.5, 0.6667, 0.0681], ["C", 0.5, 0.1667, 0.0681], ["C", 0.6667, 0.5, 0.0681], ["C", 0.8333, 0.8333, 0.0681], ["C", 0.6667, 1.0, 0.0681], ["C", 0.8333, 0.3333, 0.0681], ["C", 0.0, 0.6667, 0.0681], ["C", 0.0, 0.1667, 0.0681], ["Si", 0.1667, 0.5, 0.1091], ["Si", 0.3333, 0.8333, 0.1091], ["Si", 0.1667, 1.0, 0.1091], ["Si", 0.3333, 0.3333, 0.1091], ["Si", 0.5, 0.6667, 0.1091], ["Si", 0.5, 0.1667, 0.1091], ["Si", 0.6667, 0.5, 0.1091], ["Si", 0.8333, 0.8333, 0.1091], ["Si", 0.6667, 1.0, 0.1091], ["Si", 0.8333, 0.3333, 0.1091], ["Si", 0.0, 0.6667, 0.1091], ["Si", 0.0, 0.1667, 0.1091], ["C", 0.1667, 0.6667, 0.1227], ["C", 0.3333, 0.0, 0.1227], ["C", 0.1667, 0.1667, 0.1227], ["C", 0.3333, 0.5, 0.1227], ["C", 0.5, 0.8333, 0.1227], ["C", 0.5, 0.3333, 0.1227], ["C", 0.6667, 0.6667, 0.1227], ["C", 0.8333, 0.0, 0.1227], ["C", 0.6667, 0.1667, 0.1227], ["C", 0.8333, 0.5, 0.1227], ["C", 0.0, 0.8333, 0.1227], ["C", 0.0, 0.3333, 0.1227], ["Si", 0.1667, 0.6667, 0.1636], ["Si", 0.3333, 0.0, 0.1636], ["Si", 0.1667, 0.1667, 0.1636], ["Si", 0.3333, 0.5, 0.1636], ["Si", 0.5, 0.8333, 0.1636], ["Si", 0.5, 0.3333, 0.1636], ["Si", 0.6667, 0.6667, 0.1636], ["Si", 0.8333, 0.0, 0.1636], ["Si", 0.6667, 0.1667, 0.1636], ["Si", 0.8333, 0.5, 0.1636], ["Si", 0.0, 0.8333, 0.1636], ["Si", 0.0, 0.3333, 0.1636], ["C", 1.0, 0.5, 0.1771], ["C", 0.1667, 0.8333, 0.1771], ["C", 0.0, 0.0, 0.1771], ["C", 0.1667, 0.3333, 0.1771], ["C", 0.3333, 0.6667, 0.1771], ["C", 0.3333, 0.1667, 0.1771], ["C", 0.5, 0.5, 0.1771], ["C", 0.6667, 0.8333, 0.1771], ["C", 0.5, 1.0, 0.1771], ["C", 0.6667, 0.3333, 0.1771], ["C", 0.8333, 0.6667, 0.1771], ["C", 0.8333, 0.1667, 0.1771], ["Si", 1.0, 0.5, 0.2182], ["Si", 0.1667, 0.8333, 0.2182], ["Si", 0.0, 0.0, 0.2182], ["Si", 0.1667, 0.3333, 0.2182], ["Si", 0.3333, 0.6667, 0.2182], ["Si", 0.3333, 0.1667, 0.2182], ["Si", 0.5, 0.5, 0.2182], ["Si", 0.6667, 0.8333, 0.2182], ["Si", 0.5, 1.0, 0.2182], ["Si", 0.6667, 0.3333, 0.2182], ["Si", 0.8333, 0.6667, 0.2182], ["Si", 0.8333, 0.1667, 0.2182], ["C", 0.1667, 0.6667, 0.2318], ["C", 0.3333, 0.0, 0.2318], ["C", 0.1667, 0.1667, 0.2318], ["C", 0.3333, 0.5, 0.2318], ["C", 0.5, 0.8333, 0.2318], ["C", 0.5, 0.3333, 0.2318], ["C", 0.6667, 0.6667, 0.2318], ["C", 0.8333, 0.0, 0.2318], ["C", 0.6667, 0.1667, 0.2318], ["C", 0.8333, 0.5, 0.2318], ["C", 0.0, 0.8333, 0.2318], ["C", 0.0, 0.3333, 0.2318], ["H", 0.1667, 0.6667, 0.255], ["H", 0.3333, 0.0, 0.255], ["H", 0.1667, 0.1667, 0.255], ["H", 0.3333, 0.5, 0.255], ["H", 0.5, 0.8333, 0.255], ["H", 0.5, 0.3333, 0.255], ["H", 0.6667, 0.6667, 0.255], ["H", 0.8333, 0.0, 0.255], ["H", 0.6667, 0.1667, 0.255], ["H", 0.8333, 0.5, 0.255], ["H", 0.0, 0.8333, 0.255], ["H", 0.0, 0.3333, 0.255], ["O", 0.2658, 0.2243, 0.8292], ["O", 0.5576, 0.2869, 0.8346], ["Nb", 0.9406, 0.5631, 0.765], ["Ta", 0.8135, 0.9391, 0.658], ["O", 0.456, 0.6922, 0.856], ["Ta", 0.7853, 0.0728, 0.8656], ["O", 0.8636, 0.3095, 0.908], ["O", 0.2932, 0.1105, 0.8762], ["O", 0.7605, 0.9256, 0.8401], ["O", 0.7383, 0.9655, 0.9014], ["O", 0.6081, 0.6166, 0.8146], ["O", 0.014, 0.7228, 0.6729], ["O", 0.1978, 0.4676, 0.7343], ["O", 0.821, 0.1601, 0.6281], ["Ta", 0.388, 0.1772, 0.8083], ["O", 0.9913, 0.4683, 0.9645], ["O", 0.6766, 0.8432, 0.6272], ["O", 0.6831, 0.3251, 0.6303], ["O", 0.1082, 0.663, 0.7823], ["O", 0.3158, 0.8091, 0.8821], ["O", 0.4895, 0.6109, 0.757], ["Nb", 0.8356, 0.9255, 0.9302], ["O", 0.9356, 0.9241, 0.6862], ["Ta", 0.2857, 0.6045, 0.8807], ["Ta", 0.715, 0.5439, 0.932], ["O", 0.9356, 0.4179, 0.7383], ["O", 0.9696, 0.6935, 0.7318], ["O", 0.9685, 0.1326, 0.9276], ["Nb", 0.368, 0.6542, 0.734], ["O", 0.3213, 0.0115, 0.9209], ["Ta", 0.327, 0.4688, 0.9368], ["O", 0.3224, 0.1546, 0.964], ["O", 0.3633, 0.8229, 0.748], ["O", 0.5114, 0.0437, 0.9642], ["O", 0.7853, 0.6365, 0.6298], ["Ta", 0.0394, 0.396, 0.7071], ["Ta", 0.3597, 0.0323, 0.6582], ["O", 0.4282, 0.4067, 0.6764], ["O", 0.7097, 0.8651, 0.9636], ["O", 0.8024, 0.5181, 0.8471], ["O", 0.3325, 0.1701, 0.6293], ["O", 0.2476, 0.427, 0.8637], ["Nb", 0.3642, 0.909, 0.7845], ["Nb", 0.8862, 0.4446, 0.873], ["O", 0.2485, 0.1003, 0.6791], ["O", 0.3057, 0.8588, 0.6764], ["Ta", 0.1583, 0.6881, 0.6546], ["O", 0.3622, 0.0019, 0.8333], ["Ta", 0.6757, 0.4566, 0.812], ["O", 0.8626, 0.3229, 0.6824], ["O", 0.8448, 0.2682, 0.8537], ["O", 0.5465, 0.3668, 0.9202], ["Ta", 0.5075, 0.1806, 0.936], ["Ta", 0.9779, 0.3135, 0.9379], ["Nb", 0.5791, 0.7742, 0.8245], ["O", 0.5668, 0.14, 0.9019], ["O", 0.7736, 0.7735, 0.7309], ["O", 0.015, 0.5396, 0.6291], ["Nb", 0.6294, 0.5562, 0.6587], ["O", 0.4406, 0.6914, 0.7001], ["O", 0.8271, 0.6461, 0.9657], ["O", 0.1569, 0.4717, 0.9181], ["O", 0.6897, 0.7356, 0.6741], ["O", 0.253, 0.0077, 0.7853], ["O", 0.1937, 0.8611, 0.6285], ["O", 0.0078, 0.1327, 0.8688], ["O", 0.1848, 0.3277, 0.6304], ["O", 0.434, 0.7958, 0.8058], ["Nb", 0.8851, 0.7295, 0.6999], ["O", 0.6605, 0.335, 0.9638], ["O", 0.8441, 0.5369, 0.9068], ["O", 0.333, 0.6293, 0.9636], ["O", 0.5363, 0.1534, 0.6776], ["O", 0.8028, 0.6332, 0.7803], ["O", 0.1639, 0.3354, 0.9655], ["O", 0.2714, 0.3046, 0.9115], ["O", 0.8375, 0.1829, 0.9669], ["O", 0.7315, 0.0372, 0.6757], ["O", 0.1514, 0.8319, 0.9654], ["O", 0.5035, 0.0269, 0.6292], ["Ta", 0.2083, 0.2297, 0.8699], ["Ta", 0.7142, 0.1994, 0.6582], ["O", 0.0816, 0.5558, 0.8693], ["O", 0.9756, 0.0097, 0.6303], ["O", 0.4222, 0.6164, 0.9095], ["Ta", 0.1559, 0.9751, 0.9416], ["Nb", 0.6887, 0.715, 0.766], ["Nb", 0.2483, 0.2674, 0.6642], ["O", 0.588, 0.0128, 0.8591], ["O", 0.1387, 0.5643, 0.6866], ["O", 0.8072, 0.4152, 0.793], ["O", 0.7209, 0.7093, 0.9187], ["Ta", 0.4071, 0.0063, 0.8729], ["O", 0.003, 0.9026, 0.916], ["O", 0.7373, 0.5309, 0.6887], ["O", 0.4979, 0.5019, 0.6265], ["O", 0.5068, 0.3491, 0.7862], ["O", 0.3049, 0.6751, 0.63], ["O", 0.4911, 0.4942, 0.9635], ["O", 0.7007, 0.8659, 0.7856], ["O", 0.01, 0.9923, 0.967], ["O", 0.107, 0.2719, 0.6892], ["O", 0.5187, 0.0828, 0.7855]]}, "structure_after_r2scan": {"lattice_angstrom": [[9.228, 5.328, 0.0], [-9.228, 5.328, 0.0], [0.0, 0.0, 46.163]], "sites_fractional": [["Si", 0.0012, 0.504, 0.5933], ["Si", 0.1704, 0.8355, 0.5935], ["Si", 0.9949, 0.9975, 0.5947], ["Si", 0.1699, 0.33, 0.5953], ["Si", 0.3296, 0.6656, 0.5938], ["Si", 0.3327, 0.1647, 0.593], ["Si", 0.4991, 0.5024, 0.5915], ["Si", 0.6648, 0.8317, 0.5927], ["Si", 0.5011, 0.0013, 0.5927], ["Si", 0.6652, 0.3367, 0.5936], ["Si", 0.8287, 0.6647, 0.594], ["Si", 0.8311, 0.1682, 0.5929], ["C", 0.1664, 0.6686, 0.5791], ["C", 0.3344, 0.0008, 0.5794], ["C", 0.1641, 0.1628, 0.5807], ["C", 0.3305, 0.4992, 0.5802], ["C", 0.4982, 0.8324, 0.5804], ["C", 0.4979, 0.3329, 0.5797], ["C", 0.6665, 0.6673, 0.5787], ["C", 0.832, 0.0014, 0.58], ["C", 0.6662, 0.17, 0.5799], ["C", 0.8326, 0.5004, 0.5802], ["C", 0.9991, 0.8324, 0.5816], ["C", 0.0025, 0.3344, 0.5817], ["Si", 0.1667, 0.6673, 0.5389], ["Si", 0.3334, 1.0, 0.5389], ["Si", 0.1658, 0.1657, 0.5395], ["Si", 0.3322, 0.4997, 0.5393], ["Si", 0.4994, 0.8328, 0.5393], ["Si", 0.4996, 0.3328, 0.539], ["Si", 0.6669, 0.6668, 0.5386], ["Si", 0.8333, 0.0003, 0.5392], ["Si", 0.6665, 0.1675, 0.539], ["Si", 0.833, 0.5, 0.5392], ["Si", 0.9997, 0.8329, 0.5397], ["Si", 0.0011, 0.3336, 0.5397], ["C", 0.1667, 0.5, 0.5256], ["C", 0.3333, 0.8333, 0.5256], ["C", 0.1667, 1.0, 0.5256], ["C", 0.3333, 0.3333, 0.5256], ["C", 0.5, 0.6667, 0.5256], ["C", 0.5, 0.1667, 0.5256], ["C", 0.6667, 0.5, 0.5256], ["C", 0.8333, 0.8333, 0.5256], ["C", 0.6667, 1.0, 0.5256], ["C", 0.8333, 0.3333, 0.5256], ["C", 0.0, 0.6667, 0.5256], ["C", 0.0, 0.1667, 0.5256], ["Si", 0.1667, 0.5, 0.4846], ["Si", 0.3333, 0.8333, 0.4846], ["Si", 0.1667, 1.0, 0.4846], ["Si", 0.3333, 0.3333, 0.4846], ["Si", 0.5, 0.6667, 0.4846], ["Si", 0.5, 0.1667, 0.4846], ["Si", 0.6667, 0.5, 0.4846], ["Si", 0.8333, 0.8333, 0.4846], ["Si", 0.6667, 1.0, 0.4846], ["Si", 0.8333, 0.3333, 0.4846], ["Si", 0.0, 0.6667, 0.4846], ["Si", 0.0, 0.1667, 0.4846], ["C", 0.1667, 0.6667, 0.4709], ["C", 0.3333, 0.0, 0.4709], ["C", 0.1667, 0.1667, 0.4709], ["C", 0.3333, 0.5, 0.4709], ["C", 0.5, 0.8333, 0.4709], ["C", 0.5, 0.3333, 0.4709], ["C", 0.6667, 0.6667, 0.4709], ["C", 0.8333, 0.0, 0.4709], ["C", 0.6667, 0.1667, 0.4709], ["C", 0.8333, 0.5, 0.4709], ["C", 0.0, 0.8333, 0.4709], ["C", 0.0, 0.3333, 0.4709], ["Si", 0.1667, 0.6667, 0.43], ["Si", 0.3333, 0.0, 0.43], ["Si", 0.1667, 0.1667, 0.43], ["Si", 0.3333, 0.5, 0.43], ["Si", 0.5, 0.8333, 0.43], ["Si", 0.5, 0.3333, 0.43], ["Si", 0.6667, 0.6667, 0.43], ["Si", 0.8333, 0.0, 0.43], ["Si", 0.6667, 0.1667, 0.43], ["Si", 0.8333, 0.5, 0.43], ["Si", 0.0, 0.8333, 0.43], ["Si", 0.0, 0.3333, 0.43], ["C", 1.0, 0.5, 0.4165], ["C", 0.1667, 0.8333, 0.4165], ["C", 0.0, 0.0, 0.4165], ["C", 0.1667, 0.3333, 0.4165], ["C", 0.3333, 0.6667, 0.4165], ["C", 0.3333, 0.1667, 0.4165], ["C", 0.5, 0.5, 0.4165], ["C", 0.6667, 0.8333, 0.4165], ["C", 0.5, 1.0, 0.4165], ["C", 0.6667, 0.3333, 0.4165], ["C", 0.8333, 0.6667, 0.4165], ["C", 0.8333, 0.1667, 0.4165], ["Si", 1.0, 0.5, 0.3755], ["Si", 0.1667, 0.8333, 0.3755], ["Si", 0.0, 0.0, 0.3755], ["Si", 0.1667, 0.3333, 0.3755], ["Si", 0.3333, 0.6667, 0.3755], ["Si", 0.3333, 0.1667, 0.3755], ["Si", 0.5, 0.5, 0.3755], ["Si", 0.6667, 0.8333, 0.3755], ["Si", 0.5, 1.0, 0.3755], ["Si", 0.6667, 0.3333, 0.3755], ["Si", 0.8333, 0.6667, 0.3755], ["Si", 0.8333, 0.1667, 0.3755], ["C", 0.1667, 0.6667, 0.3618], ["C", 0.3333, 0.0, 0.3618], ["C", 0.1667, 0.1667, 0.3618], ["C", 0.3333, 0.5, 0.3618], ["C", 0.5, 0.8333, 0.3618], ["C", 0.5, 0.3333, 0.3618], ["C", 0.6667, 0.6667, 0.3618], ["C", 0.8333, 0.0, 0.3618], ["C", 0.6667, 0.1667, 0.3618], ["C", 0.8333, 0.5, 0.3618], ["C", 0.0, 0.8333, 0.3618], ["C", 0.0, 0.3333, 0.3618], ["H", 0.1667, 0.6667, 0.3386], ["H", 0.3333, 0.0, 0.3386], ["H", 0.1667, 0.1667, 0.3386], ["H", 0.3333, 0.5, 0.3386], ["H", 0.5, 0.8333, 0.3386], ["H", 0.5, 0.3333, 0.3386], ["H", 0.6667, 0.6667, 0.3386], ["H", 0.8333, 0.0, 0.3386], ["H", 0.6667, 0.1667, 0.3386], ["H", 0.8333, 0.5, 0.3386], ["H", 0.0, 0.8333, 0.3386], ["H", 0.0, 0.3333, 0.3386], ["Si", 0.9968, 0.4921, 0.999], ["Si", 0.1653, 0.8304, 0.0007], ["Si", 0.9996, 0.9978, 0.0024], ["Si", 0.1656, 0.3331, 0.0015], ["Si", 0.3328, 0.6623, 0.9986], ["Si", 0.331, 0.1658, 0.0012], ["Si", 0.4967, 0.499, 0.9995], ["Si", 0.6728, 0.8373, 0.9981], ["Si", 0.5011, 0.0066, 0.9991], ["Si", 0.6679, 0.3346, 0.0005], ["Si", 0.8328, 0.6625, 0.001], ["Si", 0.8323, 0.1674, 0.0015], ["C", 0.1657, 0.6635, 0.0121], ["C", 0.3316, 0.9986, 0.0137], ["C", 0.1661, 0.1662, 0.0143], ["C", 0.3331, 0.499, 0.0144], ["C", 0.5015, 0.8354, 0.0106], ["C", 0.4992, 0.3331, 0.0132], ["C", 0.6657, 0.6666, 0.0125], ["C", 0.8339, 0.0002, 0.0141], ["C", 0.6662, 0.1678, 0.0142], ["C", 0.8341, 0.498, 0.014], ["C", 0.999, 0.8299, 0.0144], ["C", 0.0, 0.3315, 0.0149], ["Si", 0.1662, 0.6656, 0.0539], ["Si", 0.3332, 0.9996, 0.0546], ["Si", 0.1667, 0.1668, 0.055], ["Si", 0.3333, 0.4999, 0.0547], ["Si", 0.5005, 0.8338, 0.0533], ["Si", 0.4997, 0.3333, 0.0544], ["Si", 0.666, 0.6667, 0.054], ["Si", 0.8331, 0.9998, 0.0547], ["Si", 0.6665, 0.167, 0.0547], ["Si", 0.8336, 0.4992, 0.0546], ["Si", 0.9997, 0.8322, 0.055], ["Si", 0.0, 0.3333, 0.055], ["C", 0.1667, 0.5, 0.0681], ["C", 0.3333, 0.8333, 0.0681], ["C", 0.1667, 1.0, 0.0681], ["C", 0.3333, 0.3333, 0.0681], ["C", 0.5, 0.6667, 0.0681], ["C", 0.5, 0.1667, 0.0681], ["C", 0.6667, 0.5, 0.0681], ["C", 0.8333, 0.8333, 0.0681], ["C", 0.6667, 1.0, 0.0681], ["C", 0.8333, 0.3333, 0.0681], ["C", 0.0, 0.6667, 0.0681], ["C", 0.0, 0.1667, 0.0681], ["Si", 0.1667, 0.5, 0.1091], ["Si", 0.3333, 0.8333, 0.1091], ["Si", 0.1667, 1.0, 0.1091], ["Si", 0.3333, 0.3333, 0.1091], ["Si", 0.5, 0.6667, 0.1091], ["Si", 0.5, 0.1667, 0.1091], ["Si", 0.6667, 0.5, 0.1091], ["Si", 0.8333, 0.8333, 0.1091], ["Si", 0.6667, 1.0, 0.1091], ["Si", 0.8333, 0.3333, 0.1091], ["Si", 0.0, 0.6667, 0.1091], ["Si", 0.0, 0.1667, 0.1091], ["C", 0.1667, 0.6667, 0.1227], ["C", 0.3333, 0.0, 0.1227], ["C", 0.1667, 0.1667, 0.1227], ["C", 0.3333, 0.5, 0.1227], ["C", 0.5, 0.8333, 0.1227], ["C", 0.5, 0.3333, 0.1227], ["C", 0.6667, 0.6667, 0.1227], ["C", 0.8333, 0.0, 0.1227], ["C", 0.6667, 0.1667, 0.1227], ["C", 0.8333, 0.5, 0.1227], ["C", 0.0, 0.8333, 0.1227], ["C", 0.0, 0.3333, 0.1227], ["Si", 0.1667, 0.6667, 0.1636], ["Si", 0.3333, 0.0, 0.1636], ["Si", 0.1667, 0.1667, 0.1636], ["Si", 0.3333, 0.5, 0.1636], ["Si", 0.5, 0.8333, 0.1636], ["Si", 0.5, 0.3333, 0.1636], ["Si", 0.6667, 0.6667, 0.1636], ["Si", 0.8333, 0.0, 0.1636], ["Si", 0.6667, 0.1667, 0.1636], ["Si", 0.8333, 0.5, 0.1636], ["Si", 0.0, 0.8333, 0.1636], ["Si", 0.0, 0.3333, 0.1636], ["C", 1.0, 0.5, 0.1771], ["C", 0.1667, 0.8333, 0.1771], ["C", 0.0, 0.0, 0.1771], ["C", 0.1667, 0.3333, 0.1771], ["C", 0.3333, 0.6667, 0.1771], ["C", 0.3333, 0.1667, 0.1771], ["C", 0.5, 0.5, 0.1771], ["C", 0.6667, 0.8333, 0.1771], ["C", 0.5, 1.0, 0.1771], ["C", 0.6667, 0.3333, 0.1771], ["C", 0.8333, 0.6667, 0.1771], ["C", 0.8333, 0.1667, 0.1771], ["Si", 1.0, 0.5, 0.2182], ["Si", 0.1667, 0.8333, 0.2182], ["Si", 0.0, 0.0, 0.2182], ["Si", 0.1667, 0.3333, 0.2182], ["Si", 0.3333, 0.6667, 0.2182], ["Si", 0.3333, 0.1667, 0.2182], ["Si", 0.5, 0.5, 0.2182], ["Si", 0.6667, 0.8333, 0.2182], ["Si", 0.5, 1.0, 0.2182], ["Si", 0.6667, 0.3333, 0.2182], ["Si", 0.8333, 0.6667, 0.2182], ["Si", 0.8333, 0.1667, 0.2182], ["C", 0.1667, 0.6667, 0.2318], ["C", 0.3333, 0.0, 0.2318], ["C", 0.1667, 0.1667, 0.2318], ["C", 0.3333, 0.5, 0.2318], ["C", 0.5, 0.8333, 0.2318], ["C", 0.5, 0.3333, 0.2318], ["C", 0.6667, 0.6667, 0.2318], ["C", 0.8333, 0.0, 0.2318], ["C", 0.6667, 0.1667, 0.2318], ["C", 0.8333, 0.5, 0.2318], ["C", 0.0, 0.8333, 0.2318], ["C", 0.0, 0.3333, 0.2318], ["H", 0.1667, 0.6667, 0.255], ["H", 0.3333, 0.0, 0.255], ["H", 0.1667, 0.1667, 0.255], ["H", 0.3333, 0.5, 0.255], ["H", 0.5, 0.8333, 0.255], ["H", 0.5, 0.3333, 0.255], ["H", 0.6667, 0.6667, 0.255], ["H", 0.8333, 0.0, 0.255], ["H", 0.6667, 0.1667, 0.255], ["H", 0.8333, 0.5, 0.255], ["H", 0.0, 0.8333, 0.255], ["H", 0.0, 0.3333, 0.255], ["O", 0.27, 0.2692, 0.8272], ["O", 0.5837, 0.3088, 0.8426], ["Nb", 0.9287, 0.4815, 0.7654], ["Ta", 0.8175, 0.8646, 0.6576], ["O", 0.5186, 0.7339, 0.8545], ["Ta", 0.8394, 0.1297, 0.8689], ["O", 0.8739, 0.2841, 0.903], ["O", 0.3381, 0.1505, 0.8655], ["O", 0.8134, 0.979, 0.8417], ["O", 0.7595, 0.9747, 0.9006], ["O", 0.6713, 0.6408, 0.8188], ["O", 0.0131, 0.6743, 0.6747], ["O", 0.2265, 0.4771, 0.7327], ["O", 0.8189, 0.1718, 0.6284], ["Ta", 0.4005, 0.2066, 0.8176], ["O", 0.9833, 0.4597, 0.9644], ["O", 0.6734, 0.8296, 0.6276], ["O", 0.6621, 0.3548, 0.6295], ["O", 0.0981, 0.5778, 0.7802], ["O", 0.3737, 0.8623, 0.8794], ["O", 0.5121, 0.6201, 0.7654], ["Nb", 0.8359, 0.9189, 0.9298], ["O", 0.9432, 0.8652, 0.6862], ["Ta", 0.3504, 0.662, 0.8759], ["Ta", 0.7348, 0.5442, 0.9316], ["O", 0.9435, 0.3404, 0.7412], ["O", 0.9418, 0.6005, 0.731], ["O", 0.983, 0.1323, 0.9289], ["Nb", 0.3866, 0.6632, 0.7427], ["O", 0.319, 0.0511, 0.9169], ["Ta", 0.3254, 0.4867, 0.9377], ["O", 0.321, 0.1587, 0.9648], ["O", 0.3624, 0.8178, 0.7575], ["O", 0.5037, 0.0451, 0.9645], ["O", 0.8053, 0.6577, 0.6295], ["Ta", 0.0641, 0.3642, 0.7085], ["Ta", 0.3633, 0.0035, 0.6578], ["O", 0.4339, 0.3692, 0.6731], ["O", 0.7068, 0.8595, 0.9627], ["O", 0.855, 0.5385, 0.8496], ["O", 0.3309, 0.1523, 0.629], ["O", 0.285, 0.4683, 0.8633], ["Nb", 0.4435, 0.9703, 0.7858], ["Nb", 0.9472, 0.4766, 0.8747], ["O", 0.2531, 0.071, 0.6784], ["O", 0.3084, 0.8311, 0.6762], ["Ta", 0.1614, 0.6565, 0.655], ["O", 0.4309, 0.0321, 0.8296], ["Ta", 0.7097, 0.4642, 0.817], ["O", 0.8738, 0.2822, 0.6854], ["O", 0.9249, 0.3186, 0.8512], ["O", 0.5644, 0.376, 0.9194], ["Ta", 0.5044, 0.1882, 0.9381], ["Ta", 0.9778, 0.3029, 0.9386], ["Nb", 0.6611, 0.8202, 0.8232], ["O", 0.5786, 0.1427, 0.9068], ["O", 0.7786, 0.7252, 0.7316], ["O", 0.0132, 0.526, 0.6282], ["Nb", 0.6347, 0.4925, 0.6535], ["O", 0.4786, 0.7302, 0.7111], ["O", 0.8328, 0.651, 0.9658], ["O", 0.1475, 0.4588, 0.9202], ["O", 0.6913, 0.6739, 0.6746], ["O", 0.3273, 0.0698, 0.7868], ["O", 0.1961, 0.8446, 0.6292], ["O", 0.0482, 0.1656, 0.8723], ["O", 0.1878, 0.3129, 0.6307], ["O", 0.5307, 0.8605, 0.8058], ["Nb", 0.8704, 0.6618, 0.7003], ["O", 0.6619, 0.342, 0.9646], ["O", 0.8732, 0.5325, 0.9095], ["O", 0.3297, 0.6365, 0.964], ["O", 0.5477, 0.1168, 0.6775], ["O", 0.8118, 0.5905, 0.78], ["O", 0.1651, 0.3368, 0.9656], ["O", 0.3048, 0.3349, 0.91], ["O", 0.8313, 0.1741, 0.9665], ["O", 0.7566, 0.9879, 0.6762], ["O", 0.1639, 0.8403, 0.9644], ["O", 0.5055, 0.0123, 0.6282], ["Ta", 0.2442, 0.2746, 0.8699], ["Ta", 0.7287, 0.1396, 0.6646], ["O", 0.1397, 0.6097, 0.8705], ["O", 0.9769, 0.9864, 0.6305], ["O", 0.4261, 0.6441, 0.9106], ["Ta", 0.1565, 0.9804, 0.9416], ["Nb", 0.7142, 0.6924, 0.7684], ["Nb", 0.252, 0.2365, 0.6625], ["O", 0.6518, 0.0883, 0.8605], ["O", 0.1465, 0.5169, 0.6819], ["O", 0.8073, 0.3781, 0.7992], ["O", 0.7316, 0.704, 0.9172], ["Ta", 0.4616, 0.0571, 0.8712], ["O", 0.0048, 0.8989, 0.9156], ["O", 0.7293, 0.4702, 0.6871], ["O", 0.505, 0.5054, 0.6266], ["O", 0.5305, 0.364, 0.7941], ["O", 0.3087, 0.6597, 0.6289], ["O", 0.4818, 0.4935, 0.9637], ["O", 0.7749, 0.8682, 0.7857], ["O", 0.0094, 0.988, 0.967], ["O", 0.1211, 0.2375, 0.692], ["O", 0.5986, 0.1069, 0.7712]]}, "definitions": "The barrier for holes is the channel's valence edge less the insulator's, and that for electrons is the insulator's conduction edge less the channel's. By our own rule, the glass's valence edge passes over one filled level for every 20 anions, which in oxides usually puts it 0.2 to 0.7 eV under the highest, and with nitrogen can put it further. Its conduction edge passes over up to as many empty levels that are spread over fewer than ten atoms.", "run_times": ["r²SCAN and HSE06 on the channel's crystal (8 atoms): 8 s on 16 vCPUs (Intel Xeon).", "melt, quench and vibrations of the glass with PET-MAD, 6 runs (98 atoms): 1,461 to 2,230 s each on 4 vCPUs (AMD EPYC).", "r²SCAN relaxation of the glass in the DFT code, 6 runs (98 atoms): 199 to 407 s each on 16 vCPUs (AMD EPYC).", "levels of the glass in the DFT code, once with HSE06 and twice with dielectric-dependent PBE0, 6 runs (98 atoms): 219 to 662 s each on 16 vCPUs (AMD EPYC, Intel Xeon).", "melt and quench of the insulator on the channel with PET-MAD, 10 runs (271 atoms): 981 to 1,884 s each on 16 vCPUs (AMD EPYC, Intel Xeon).", "r²SCAN relaxation of the stack in the DFT code, 10 runs (367 atoms): 191 to 363 s each on 16 vCPUs (AMD EPYC)."]}